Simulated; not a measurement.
{"formula": "Ba3Cu2Fe2O5Se2", "space_group": "I4/mmm", "property": "magnetic ordering temperature, exchange couplings and magnons", "method": {"name": "r²SCAN fit to collinear orders' energies, with a classical Monte Carlo", "program": "The DFT code and UppASD 6.0.2", "known_error": "On insulators in our tests, it came within a quarter of the measured ordering temperature for 8 of 17, and was mostly too high."}, "notes": ["The couplings are from the energies of collinear orders, with the relaxed crystal held. 13 runs were made, in cells of up to 28 atoms. The k-meshes have 48 to 81 points.", "The Curie–Weiss temperature is much rougher than an ordering temperature, and can have the wrong sign where couplings compete.", "A coupling's neighbours are the number of such pairs that an atom of its first site has, on average.", "With the same couplings, quantum spins S would have mean-field and Curie–Weiss temperatures (S + 1)/S times as large as these classical ones.", "For Cr, Mn, Fe and Ni, r²SCAN's couplings are about 1.2 to 2.2 times too strong (judging by Alaei et al., arXiv:2504.15764). Classical spins order too low, which partly hides that in the temperature.", "The remaining notes are on the crystal's structure and ground state.", "r²SCAN can choose the wrong magnetic order, or give one to a crystal that really has none."], "caution": "Some of these results are doubtful; see the notes after them.", "structure": {"cell": {"a": 4.025, "c": 28.463}, "sites": [["Ba", "2a", 0, 0, 0], ["Ba", "4e", 0, 0, 0.1387], ["Cu", "4d", 0, 0.5, 0.25], ["Fe", "4e", 0, 0, 0.434], ["O", "2b", 0, 0, 0.5], ["O", "8g", 0, 0.5, 0.076], ["Se", "4e", 0, 0, 0.3017]], "relaxed_in": "r²SCAN", "starting_structure": "a calculated one from the Open Quantum Materials Database"}, "values": {"neel_temperature_K": 565, "mean_field_temperature_K": 1270, "curie_weiss_temperature_K": -1440, "model_keeps_the_order": true, "magnon_bandwidth_meV": 134, "fastest_magnon_speed_km_per_s": 47, "mean_spins_with_what_they_induce_μB": {"Fe": 4.8}, "chief_couplings": [{"pair": "Fe–Fe", "distance_Å": 3.76, "neighbours": 1, "spins": "opposed", "J_meV": -126.2}, {"pair": "Fe–Fe", "distance_Å": 4.02, "neighbours": 4, "spins": "opposed", "J_meV": -56.2}, {"pair": "Fe–Fe", "distance_Å": 5.51, "neighbours": 4, "spins": "parallel", "J_meV": -3.7}, {"pair": "Fe–Fe", "distance_Å": 5.69, "neighbours": 4, "spins": "parallel", "J_meV": -1.9}]}, "ground_state": {"method": "r²SCAN", "program": "dft", "energy_above_hull_meV_per_atom": 9, "magnetic_order": "antiferromagnetic"}, "notes_on_the_results": {"notes": ["Those differ slightly, which adds to the error of any difference between the runs, and can by itself fail a check.", "They are fitted to E = −Σ J e·e over pairs of unit vectors, so a positive J favours parallel spins. There are 6 couplings, out to 10.9 Å, which take in those of longer bonds. Of the couplings, 2 are too small to tell from none, and taken as none. The fit misses the energies by 1.6 meV per spin, where those energies span 350 meV per spin.", "All of one atom's couplings add up to: Fe +329 meV. In such a sum each counts as positive where it favours this order. In the model, parallel spins lie 351 meV per spin above this order, with the structure held.", "In the model this order is stable against every small turn, so no spiral, canting or other order lies lower.", "In one direction its order has next to no stiffness, since its layers or chains are hardly coupled or since couplings cancel, and a lone layer or chain of such spins never quite orders. So the Monte Carlo's figure is only an estimate: the temperature at which the order spreads across the finite sample that was simulated, or across one of its layers. Whether and where the real crystal orders would depend on its anisotropy and on quantum fluctuations, which are left out.", "The magnons are from linear spin-wave theory without anisotropy. The long waves' speed in the slowest direction couldn't be settled.", "The remaining notes are on the crystal's structure and ground state.", "Without a U, the gap in r²SCAN of a compound with moments on an open d shell can be several times too narrow."]}, "run_times": {"this_property": ["r²SCAN single point, 8 runs (28 atoms, spin-polarised): from 18 s to 46 s (both of those: 49 k-points) on 16 vCPUs (AMD EPYC), summing to 3.8 min.", "r²SCAN single point (14 atoms, 81 k-points, spin-polarised): 36 s on 4 vCPUs (AMD EPYC).", "r²SCAN single point, 3 runs (28 atoms, spin-polarised): from 19 s (49 k-points) to 52 s (48 k-points) on 16 vCPUs (AMD EPYC), summing to 1.8 min.", "r²SCAN single point (14 atoms, 81 k-points, spin-polarised): 34 s on 4 vCPUs (AMD EPYC).", "UppASD, classical Heisenberg Monte Carlo temperature scan with the model's ground state and spin waves (4 spins and 26 couplings per cell, supercells of some thousands of spins): 34 s on 16 vCPUs (Intel Xeon).", "Together these used 1.7 vCPU-hours."]}}